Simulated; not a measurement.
{"formula": "MgP2", "space_group": "P4_32_12", "property": "point defect", "of": {"defect": "S on P's site", "site": ["P", "8b", 0.0191, 0.0225, 0.6272]}, "method": {"name": "r²SCAN supercell at one k-point, searched from several starting structures in PBEsol, corrected for its size, and set against HSE06's band edges", "program": "VASP 6.6.1, with our DFT code for the band edges and the permittivity, and pydefect 0.10.1 for the correction"}, "notes": ["The remaining notes are on the crystal's structure and ground state.", "The gap in r²SCAN is typically 20 to 30% too narrow, by our tests."], "caution": "Some of these results are doubtful; see the notes after them.", "values": {"host_band_gap_eV": 2.15, "stable_charges": [1, 0, -1], "transition_levels": [{"charges": "+1/0", "above_valence_band_eV": 1.39, "below_conduction_band_eV": 0.76}, {"charges": "0/-1", "above_valence_band_eV": 1.47, "below_conduction_band_eV": 0.68}], "formation_energy_with_fermi_level_at_valence_band_top_eV": {"+1": 0.96, "0": 2.35, "-1": 3.82}, "formation_energy_with_fermi_level_in_mid_gap_eV": 2.03, "growth_for_these_energies": {"favours_the_defect": "most", "chemical_potentials_from_elements_at_0_K_eV": {"S": -2.11, "P": -0.19}, "in_equilibrium_with": ["the phases into which the crystal would decompose, in its place", "solid Mg₃P₂ from the Materials Project", "solid MgP₄ from the Materials Project", "solid MgS from the Materials Project"]}, "unpaired_electrons": {"+1": 0, "0": 1, "-1": 0}, "capture_of_a_carrier": {"charge_before": 0, "captures": "hole", "zero_phonon_line_eV": 1.39, "relaxation_energy_eV": 0.85, "mean_phonon_energy_meV": 19, "huang_rhys_factor": 44.7, "classical_barrier_to_nonradiative_capture_eV": 0.09, "emission_peak_if_radiative_eV": 0.54, "emission_width_at_300_K_eV": 0.51}}, "structure": {"cell": {"a": 5.31, "c": 19.639}, "sites": [["Mg", "8b", 0.1256, 0.3535, 0.1991], ["P", "8b", 0.0191, 0.0225, 0.6272], ["P", "8b", 0.196, 0.7199, 0.436]], "relaxed_in": "r²SCAN", "starting_structure": "a guess, made by putting other elements into another crystal's structure, and relaxing or resizing it with learned potentials"}, "ground_state": {"method": "r²SCAN", "program": "our DFT code", "energy_above_hull_meV_per_atom": 60, "magnetic_order": "none"}, "notes_on_the_results": {"notes": ["Charges from +1 to −1 were calculated, in a supercell of 96 atoms whose images lie 10.6 Å apart. There, at one mean-value k-point, away from Γ, VASP relaxed 13 defect structures with PBEsol, and then, with r²SCAN, the best at each charge that the defect held. A relaxation stops, often at its first step in the second functional, once it is predicted to gain under 4 meV more in the first or 8 meV in the second, and that gain is counted. One that runs out of steps may have up to 50 meV left. The size correction (after Kumagai and Oba) uses a static permittivity of 8.1 to 8.8 by axis. Of two sites it is on the one that is lowest at a charge of +1, by 0.06 eV in PBEsol. Its other charges were started only there, and on another site its levels may differ.", "Aligned by the mean electrostatic potential, HSE06's valence-band top lies 0.32 eV below r²SCAN's, and its conduction-band bottom 0.16 eV above r²SCAN's, whose gap is 1.67 eV with the supercell's settings. Unless it is said below, a deep level stays put while those edges move, so its depth changes by that edge's shift.", "At a charge of +1, it has 2 P at 2.15 to 2.26 Å and 2 Mg at 2.65 Å, where P had 2 P at 2.17 to 2.22 Å and 2 Mg at 2.57 Å. At a charge of 0, with one unpaired electron and 61% of the atoms' spin on one P, it has 1 P at 2.16 Å and 2 Mg at 2.49 Å, where P had 2 P at 2.17 to 2.22 Å and 2 Mg at 2.57 Å (of which 1 P is now 2.90 Å away), and lies 0.3 Å off the site. At a charge of −1, it has 1 P at 2.15 Å and 2 Mg at 2.47 Å, where P had 2 P at 2.17 to 2.22 Å and 2 Mg at 2.57 Å (of which 1 P is now 3.62 Å away), and one P atom has moved 1.3 Å away from the defect's site.", "These energies put the crystal 60 meV per atom above its competing phases of other formulas, so it is taken as level with them, which narrows the chemical potentials' range or fixes them.", "At a charge of 0 the defect can capture a hole from the valence-band top, which frees 1.39 eV. The atoms then move, by 3.9 amu^½ Å in mass-weighted distance, and give 0.85 eV to phonons, so the emission peaks at 0.54 eV. By the forces that set off that motion, the phonons' mean energy is 19 meV, and so the Huang–Rhys factor is 45. That makes the band 0.30 eV wide at half its height in the cold, and 0.51 eV at 300 K. The two states' parabolas cross 0.09 eV up, which is the classical barrier to capture without light. Any error in HSE06's gap passes into these energies. Stiff modes rule the phonons' mean energy, so the Huang–Rhys factor is a lower bound. In our tests in GaN, this method's emission peaks were 0.15 to 0.9 eV too low.", "No growth is in equilibrium with so unstable a crystal. Its own atoms' chemical potentials are on average 0.06 eV higher than those that are used, and one element's may be many times that, which would shift the formation energies, but not the levels.", "The charge 0 is stable by only 0.04 eV, which is within this method's error, so it may not be stable at all. Only the nearest neighbours are listed, so longer bonds may be left out."], "on_the_method": {"known_error": "Twenty donors' levels were 0.15 eV from measured ones on average, but the seven deeper than 0.1 eV were 0.4 off and the worst 1.4; formation energies were 0.5 eV off for Schottky and Frenkel pairs, nearly all in halides, and a like calculation of neutral oxygen vacancies was 0.8 eV off."}}, "run_times": {"this_property": ["Our DFT code, r²SCAN single point (24 atoms, 18 k-points): 14 s on 4 vCPUs (AMD EPYC).", "Our DFT code, HSE06 single point with band energies (24 atoms, 18 k-points, bands at 3 k-points): 2.5 min on 16 vCPUs (Intel Xeon).", "Our DFT code, r²SCAN single point with band energies (24 atoms, 36 k-points, bands at 4 k-points): 16 s on 4 vCPUs (AMD EPYC).", "Our DFT code, r²SCAN DFPT Γ-point phonons, permittivity and Born charges with their ground state (24 atoms, 32 k-points, further k-points of its own for the field's response): 2.0 min on 16 vCPUs (AMD EPYC).", "pydefect, finite-size charge corrections, 14 runs: 2 to 4 s each on 4 vCPUs (AMD EPYC), summing to 43 s.", "Its runs, timed or not, include those on the perfect crystal, and any on an element, but not those behind its hull of competing phases."]}}